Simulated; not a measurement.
{"series": "Films of TiC (rock salt) with diffuse faces", "what_changes": "the face and the current's direction", "about": "These values are gathered from the members' own records, and the series may have further members that aren't given here. A pair of members is compared in the methods that have both. The methods disagree on it if two put it in opposite orders, each by more than any stated margin, and it's otherwise too close to tell if one is within that margin. Signs are counted likewise. A percentage is null where the mean size is within the margin. Agreement between methods doesn't show that they're right.", "quantities": [{"quantity": "the resistivity at 10 nm and 295 K, in µΩ cm", "methods_and_checks": ["Plane-wave PAW DFT, on perfect crystals, each at its functional's own 0 K lattice. Each film or square line is a flawless single crystal at 295 K, with the bulk's bands, and with walls that are assumed to scatter every electron diffusely. Grain boundaries, liners, surface states and confinement are left out, so the narrowest widths only show that model's limit. It's solved in the relaxation-time approximation, in which each state takes the transport time of the nearest patch of the Fermi surface in the bulk's full Boltzmann solution for scattering by phonons. A mean is over 192 evenly spread orientations, as for long grains in series. This model passed its lab check on elemental metals' films. With diffuse faces the main method differed from 16 measured rises in resistivity of thin single-crystal films, of 6 elemental metals and nearly all from one laboratory, by 39% on average (12 too low), where our limit for passing is 50%, and gave about half of the one magnet's. It differed from 12 less certain values by a factor of 1.5 on average. An earlier study of this model missed a stricter limit on more films. Lines are unchecked. No compound has a firm check. The indices count a conventional cell whose a, b and c are 4.33, 4.33 and 4.33 Å."], "members": [{"member": "(001), with the current along [110]", "r²SCAN": 19.9, "PBEsol": 21.1, "RPBE": 22.6}, {"member": "(001), with the current at right angles to [110]", "r²SCAN": 19.9, "PBEsol": 21.1, "RPBE": 22.6}, {"member": "(110), with the current along [1-10]", "r²SCAN": 23.9, "PBEsol": 24.9, "RPBE": 26.4}, {"member": "(110), with the current at right angles to [1-10]", "r²SCAN": 19.8, "PBEsol": 21.4, "RPBE": 22.7}, {"member": "(111), with the current along [10-1]", "r²SCAN": 24.7, "PBEsol": 24.7, "RPBE": 26.7}, {"member": "(111), with the current at right angles to [10-1]", "r²SCAN": 24.7, "PBEsol": 24.7, "RPBE": 26.7}], "agreement": {"margin": 0.2, "all methods": {"on_each_member's_sign": {"agree": 6, "disagree": 0}, "on_each_pair's_order": {"agree": 9, "disagree": 0, "too_close_to_tell": 6}}, "PBEsol against r²SCAN": {"on_each_member's_sign": {"agree": 6, "disagree": 0}, "on_each_pair's_order": {"agree": 9, "disagree": 0, "too_close_to_tell": 6}, "mean_difference": 0.833, "mean_absolute_difference_as_percent_of_the_mean_size": 3.8, "mean_absolute_difference_in_changes_between_members_as_percent_of_their_mean_size": 27.5}, "RPBE against r²SCAN": {"on_each_member's_sign": {"agree": 6, "disagree": 0}, "on_each_pair's_order": {"agree": 11, "disagree": 0, "too_close_to_tell": 4}, "mean_difference": 2.47, "mean_absolute_difference_as_percent_of_the_mean_size": 11.1, "mean_absolute_difference_in_changes_between_members_as_percent_of_their_mean_size": 15.9}}}]}